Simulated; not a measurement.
{"formula": "ZrRh2", "space_group": "Pnma", "property": "electric field gradients and quadrupole couplings", "method": {"name": "r²SCAN", "program": "dft", "known_error": "In our tests on 74 crystals, 83 quadrupole couplings of various elements lay typically 10% from the measured ones, and within 25% four times in five, though small ones can be far off."}, "notes": ["The gradients are for atoms at rest. Vzz is the tensor's principal value of largest size. A coupling is the size of eQVzz/h, for the isotope's tabulated quadrupole moment Q (Stone, IAEA, INDC(NDS)-0833, 2021). A site's number counts its element's sites in the structure's order."], "caution": "Some of these results are doubtful; see the notes after them.", "values": {"sites": {"Zr": {"Vzz_1e21_V_per_m2": 1.04, "asymmetry": 0.17, "Vzz_axis": "towards a neighbouring Rh", "isotope": "91Zr", "quadrupole_coupling_size_MHz": 4.42, "highest_NQR_line_MHz": 1.32}, "Rh1": {"Vzz_1e21_V_per_m2": -8.26, "asymmetry": 0.17}, "Rh2": {"Vzz_1e21_V_per_m2": 6.98, "asymmetry": 0.46}}}, "structure": {"cell": {"a": 5.492, "b": 4.304, "c": 8.16}, "sites": [["Zr", "4c", 0.1859, 0.25, 0.107], ["Rh", "4c", 0.0498, 0.25, 0.7733], ["Rh", "4c", 0.1705, 0.25, 0.4369]], "relaxed_in": "r²SCAN", "starting_structure": "a calculated one from the Open Quantum Materials Database"}, "ground_state": {"method": "r²SCAN", "program": "dft", "energy_above_hull_meV_per_atom": 22, "magnetic_order": "none"}, "notes_on_the_results": {"notes": ["At Rh1 and Rh2, a coarser mesh of k-points may change the gradient by up to a quarter, or by 0.04 × 10²¹ V/m² where it is small."]}, "run_times": {"this_property": ["r²SCAN single point with electric field gradients, 2 runs (12 atoms): 13 s (480 k-points) and 17 s (972 k-points) on 16 vCPUs (AMD EPYC)."]}}